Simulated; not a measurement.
{"formula": "C2H10Ce2F10N2", "space_group": "C2/c", "property": "band gap under pressure", "method": {"name": "r²SCAN+rVV10, from cells of slightly less and more volume with the shape and atoms relaxed, at 0 K", "program": "dft", "known_error": "In our tests of r²SCAN on nine mostly stiff crystals without moments, the gap's dE/d ln V was on average 1.0 eV from the measured one and its dE/dP 7 meV per GPa, though a soft crystal's error per GPa can be many times that."}, "notes": ["Its molecules, chains or layers are only weakly bound to one another, so the modulus, and any slope per GPa, is rough.", "The remaining notes are on the crystal's structure and ground state.", "The gap in r²SCAN+rVV10 is typically 20 to 30% too narrow, by our tests."], "caution": "Some of these results are doubtful; see the notes after them.", "values": {"gap_slope_with_pressure_meV_per_GPa": null, "gap_slope_with_log_volume_eV": null, "least_direct_gap_slope_with_log_volume_eV": null, "hydrostatic_bulk_modulus_GPa": 52.0}, "structure": {"cell": {"a": 15.71, "b": 7.046, "c": 8.674, "beta": 90.84}, "sites": [["N", "8f", 0.0449, 0.2456, 0.4878], ["H", "8f", -0.001, 0.3086, 0.4173], ["H", "8f", 0.0437, 0.1109, 0.8726], ["H", "8f", 0.0626, 0.0159, 0.6363], ["H", "8f", 0.0632, 0.3439, 0.5695], ["H", "8f", 0.0978, 0.2152, 0.4234], ["Ce", "8f", 0.2202, 0.4076, 0.1707], ["C", "8f", 0.012, 0.0715, 0.5615], ["F", "8f", 0.0805, 0.4279, 0.1709], ["F", "8f", 0.1692, 0.1138, 0.2924], ["F", "8f", 0.1752, 0.1798, 0.9997], ["F", "8f", 0.1795, 0.2729, 0.7068], ["F", "8f", 0.1975, 0.4515, 0.4299]], "relaxed_in": "r²SCAN+rVV10", "starting_structure": "a measured one from the Crystallography Open Database"}, "ground_state": {"method": "r²SCAN+rVV10", "program": "dft", "energy_above_hull_meV_per_atom": 97, "band_gap_eV": 2.64, "magnetic_order": "none"}, "notes_on_the_results": {"notes": ["With 2% less and more volume (steps of 0.02 in ln V), and the shape and atoms relaxed, the pressure changes by +1.08 and −1.00 GPa, which is a bulk modulus of 52.0 GPa. Each 1% of volume changes a by 0.61%, b by 0.24% and c by 0.16%, and the angles too.", "The r²SCAN+rVV10 gap changes by +7 meV when squeezed and by −26 meV when stretched. Those make no single slope. The squeezed side alone gives a dE/d ln V of −0.33 eV and the stretched side −1.30, and neither counts as a result.", "The least direct gap changes by +4 meV when squeezed and by −24 meV when stretched. Those make no single slope. The squeezed side alone gives a dE/d ln V of −0.22 eV and the stretched side −1.20, and neither counts as a result."]}, "run_times": {"this_property": ["r²SCAN+rVV10 relaxation in a fixed cell, 7 runs (52 atoms, 100 k-points): from 23 s (1 step) to 58 s (7 steps) on 16 vCPUs (AMD EPYC), summing to 5.2 min.", "r²SCAN+rVV10 single point with band energies, 3 runs (52 atoms, 24 k-points): from 21 s (bands at 36 k-points) to 28 s (bands at 44 k-points) on 16 vCPUs (AMD EPYC), summing to 70 s.", "Together these used 1.7 vCPU-hours."]}}